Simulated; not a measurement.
{"film": "amorphous Ga₂O₃", "defect": "one added H", "method": "Plane-wave PAW DFT in VASP 6.6.1, with the potentials In_d, Ga_d_GW, Zn, O and H, at 450 eV, in a periodic amorphous cell of about 72 metal atoms, made self-consistent at the one k-point (¼, ¼, ¼). Each run begins with a rough one in PBEsol, which in a charged cell gives a BRMIX warning, as it starts from neutral atoms. Every run is a single point at a structure that r²SCAN relaxed in our DFT code, in a cell that a learned potential had quenched. A defect's structure is a minimum from a search about one site. It needn't be the lowest there, nor its charge the stable one. The cell has one defect for about 100 O, and a uniform background cancels any charge. Its O are matched to the perfect film's by the least movement, which also names any vacant site, and a distance from the defect is from the nearest of that site and its H. r²SCAN and LAK are meta-GGAs, and HSE06 is a screened hybrid. A quadrupole coupling, as NMR sees it, is C_Q = eQV_zz/h, where V_zz is the largest principal value in size of the electric field gradient at the nucleus, with the atoms at rest and no spin. η is that tensor's asymmetry, from 0 to 1, and near 1 the sign of C_Q means little. Q is 2.85783 for ²H, −25.58 for ¹⁷O, 772 for ¹¹⁵In, 107 for ⁷¹Ga and 122 for ⁶⁷Zn, in mb (Pyykkö, Mol. Phys. 116, 1328, 2018), the last good to 8%. The cores are frozen, so their polarisation is left out. The atoms described are any H, any hydroxyl's O, the nearest metal to any H on metal and, where electrons are trapped, the nearby metal or pair of metals whose spheres gain most s electrons in r²SCAN. Beside an H, those must also match the metals that hold the electrons in our DFT code. If that leaves no O or no metal, the most changed one is added, which is that within 4 Å whose 1s level the defect moves most, up or down. In, Ga and Zn count as bonded to O within 2.65, 2.35 and 2.5 Å, and to H within 2.45, 2.2 and 2.25, and H to O within 1.3.", "film's_making": "The film is modelled by 8 cubic, periodic and stoichiometric cells of 180 atoms, with no surface and no hydrogen of their own. A learned potential cooled each from a melt, at 10 K/ps from 1,900 to 700 K, at no pressure. r²SCAN relaxed the cells to zero pressure, though a cube keeps a shear stress of about 1 GPa, and aged them: it put a vacancy (neutral, and +2) or a proton at each O, or a hydride beside each metal atom, relaxed, undid that and relaxed again, and kept any form that was over 0.04 eV lower with no O–O or metal–metal bond. A wider search can still find lower ones. A sputtered or ALD film isn't made so, and its structure may differ.", "known_errors": "Against PySCF's r²SCAN with all electrons in 11 small molecules, the gradients at In, Ga and Zn were on average 10 to 12% too small with the usual potentials, and 2 to 4% with semicore ones, which free the next s and p shells. With either they were about 4% too small at O, and 3% too large at H. In four cells of amorphous InGaZnO₄, semicore potentials raised In's by 10%, Ga's by 9% and Zn's by 4%. No value here is corrected for that. In five defects' cells with the usual potentials, a cutoff of 600 eV or four k-points moved an element's in r²SCAN by under 1% on average. No larger cell was tried, and no second code has repeated a film.", "lab_check": "Against seven measured couplings of Zn, Ga and O in crystalline oxides and hydroxides, r²SCAN's median miss was 20%, which misses our bar of 15%, LAK's 20% and HSE06's 18%. r²SCAN's were 20 to 26% too small at three Ga, 43% at the one Zn, and up to 17% too large at three O. With semicore potentials, which we tried afterwards, its median miss was 18%. We found none at In or H, or in a film.", "series": "Quadrupole couplings: added H atoms in amorphous Ga₂O₃", "cell": {"name": "cell 1, site 108", "atoms_with_no_defect": "Ga72 O108", "side_Å": 12.95, "film's_density_g/cm³": 5.26}, "charge": "+1", "hydrogen_is": "a hydroxyl", "atoms_within_4_Å_of_the_defect_or_described_below,_by_their_numbers_in_this_cell,_xyz_in_Å": "H 180: 0.00 0.00 0.00; O 149: 0.70 0.44 -0.52; O 150: -1.48 -0.52 0.71; Ga 33: 0.03 2.12 -1.02; Ga 55: -1.76 -1.52 -0.85; Ga 66: 2.44 -0.10 0.48; Ga 67: -1.94 1.24 1.44; Ga 61: -0.83 -1.57 2.17; O 146: -0.46 0.61 2.70; O 119: -1.07 2.57 0.44; O 108: -1.59 -0.43 -2.29; O 112: 2.22 -1.74 -0.31; O 144: 0.93 -2.02 2.03; O 129: 2.10 1.13 1.87; O 89: -0.75 -3.06 -0.77; O 130: 1.53 3.05 -0.59; O 109: -0.43 2.17 -2.77; Ga 28: -0.46 0.50 -3.54; Ga 70: 2.19 2.77 1.08; O 121: 3.54 0.95 -0.55; Ga 69: 1.19 0.77 3.47; Ga 30: 2.07 -3.16 0.88", "nuclei": [{"nucleus": "²H of atom 180", "is": "a hydroxyl's H", "neighbours_(and_how_many_O_each_metal_has)": "nearest O at 0.977 and 1.73 Å; its O has Ga at 1.88 Å (4 O), Ga at 2.08 Å (5 O)", "C_Q_MHz": {"r²SCAN": 0.245, "LAK": 0.244, "HSE06": 0.247}, "η": {"r²SCAN": 0.07, "LAK": 0.07, "HSE06": 0.07}}, {"nucleus": "¹⁷O of atom 149", "is": "a hydroxyl's O", "neighbours_(and_how_many_O_each_metal_has)": "Ga at 1.88 Å (4 O), Ga at 2.08 Å (5 O); H at 0.977 Å", "from_the_defect_Å": 0.98, "in_the_perfect_film": "Ga at 1.85 Å (4 O), Ga at 1.85 Å (4 O), Ga at 2.25 Å (5 O)", "moved_from_there_Å": 0.47, "in_the_perfect_film_in_r²SCAN": {"C_Q_MHz": 5.01, "η": 0.41}, "C_Q_MHz": {"r²SCAN": 6.3, "LAK": 6.15, "HSE06": 6.42}, "η": {"r²SCAN": 0.63, "LAK": 0.73, "HSE06": 0.61}}, {"nucleus": "⁷¹Ga of atom 67", "is": "the most changed metal within 4 Å", "neighbours": "O at 1.87, 1.91, 1.94, 1.96 and 2.05 Å; nearest metal Ga at 2.93 Å", "from_the_defect_Å": 2.72, "in_the_perfect_film": "O at 1.87, 1.89, 1.89, 1.93 and 2.08 Å; nearest metal Ga at 2.92 Å", "moved_from_there_Å": 0.04, "in_the_perfect_film_in_r²SCAN": {"C_Q_MHz": 7.5, "η": 0.76}, "C_Q_MHz": {"r²SCAN": -7.9, "LAK": -7.9, "HSE06": -8.1}, "η": {"r²SCAN": 0.89, "LAK": 0.88, "HSE06": 0.86}}], "other_atoms_within_4_Å": {"columns": "the atom (and its neighbours), its distance from the defect in Å, C_Q in MHz in the perfect film in r²SCAN, the same here in r²SCAN, LAK and HSE06, and η here in r²SCAN", "rows": ["O 150 (Ga3) 1.73 6.84 5.31 5.05 5.45 0.32", "Ga 33 (4 O) 2.35 -12.9 -17.6 -17.6 -18.2 0.35", "Ga 55 (4 O, was 5 O) 2.47 21.5 12.0 12.2 12.5 0.39", "Ga 66 (5 O, was 4 O) 2.49 22.4 -19.3 -19.6 -20.0 0.42", "Ga 61 (5 O, was 4 O) 2.80 14.1 12.9 13.1 13.4 0.90", "O 146 (Ga4, was Ga3) 2.80 -4.03 -4.11 -3.93 -4.23 0.52", "O 119 (Ga3) 2.82 6.70 6.75 6.35 6.91 0.12", "O 108 (Ga3) 2.83 5.28 5.77 5.40 5.96 0.68", "O 112 (Ga3) 2.84 6.09 5.95 5.61 6.10 0.22", "O 144 (Ga3) 3.01 4.79 4.42 4.20 4.54 0.80", "O 129 (Ga3) 3.03 5.36 5.65 5.33 5.81 0.24", "O 89 (Ga3) 3.24 6.12 5.73 5.40 5.92 0.65", "O 130 (Ga3) 3.47 6.02 6.11 5.77 6.29 0.06", "O 109 (Ga3) 3.55 6.82 6.96 6.59 7.09 0.14", "Ga 28 (4 O) 3.61 -25.5 -28.5 -28.5 -29.7 0.40", "Ga 70 (4 O) 3.69 -6.1 -9.2 -9.2 -9.4 0.99", "O 121 (Ga3) 3.70 4.04 2.64 2.52 2.76 0.58", "Ga 69 (5 O, was 4 O) 3.75 16.0 12.2 12.4 12.7 0.48", "Ga 30 (5 O) 3.88 -20.3 -19.1 -19.2 -19.8 0.87"]}, "run_times": ["r²SCAN ground state, with core levels and field gradients, in VASP, 2 runs (180 to 181 atoms): 492 to 504 s each on 16 vCPUs (AMD EPYC).", "LAK ground state, with core levels and field gradients, in VASP (181 atoms): 597 s on 16 vCPUs (Intel Xeon).", "HSE06 ground state, with core levels and field gradients, in VASP (181 atoms): 3,359 s on 16 vCPUs (AMD EPYC)."]}